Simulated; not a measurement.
{"formula": "Ac4AuS7", "space_group": "C2/m", "property": "plasma frequency and Fermi velocity", "method": {"name": "r²SCAN+rVV10", "program": "The DFT code and BoltzTraP2 26.3.1", "known_error": "In our tests on 28 metals, its plasma frequencies missed the measured ones by 13% in the median and were mostly too high, most of all in the magnets Fe and FeSn, at 1.7 and 2.6 times the measured."}, "notes": ["BoltzTraP2 interpolated the bands from 466 irreducible k-points. The sums over the Fermi surface are at 300 K, without spin–orbit coupling. The plasma frequency is Drude's, unscreened. All electrons are taken to have one mean free path λ, which isn't calculated. Correlations that make electrons heavier are left out."], "caution": "Some of these results are doubtful; see the notes after them.", "values": {"plasma_frequency_eV": 2.15, "rms_fermi_velocity_1e5_m_per_s": 11.8, "resistivity_times_mean_free_path_1e-16_ohm_m2": 125, "lowest_plasma_frequency_eV": 0.03, "highest_plasma_frequency_eV": 3.73, "resistivity_times_mean_free_path_along_best_axis_1e-16_ohm_m2": 41.7, "resistivity_times_mean_free_path_along_worst_axis_1e-16_ohm_m2": null}, "structure": {"cell": {"a": 15.664, "b": 5.031, "c": 10.784, "beta": 130.14}, "sites": [["Au", "2a", 0, 0, 0], ["Ac", "4i", 0.2731, 0, 0.6669], ["Ac", "4i", 0.413, 0, 0.2147], ["S", "2b", 0, 0.5, 0], ["S", "4i", 0.0724, 0, 0.2723], ["S", "4i", 0.2097, 0, 0.8598], ["S", "4i", 0.36, 0, 0.4459]], "relaxed_in": "r²SCAN+rVV10", "starting_structure": "a calculated one from the Alexandria database"}, "ground_state": {"method": "r²SCAN+rVV10", "program": "dft", "energy_above_hull_meV_per_atom": 62, "magnetic_order": "none"}, "notes_on_the_results": {"notes": ["The plasma frequency is 3.73 eV along b, 0.07 normal to the ab plane and 0.03 along a, with a root mean square of 2.15. On their own k-mesh, these sums have 0.034 states per eV and atom at the Fermi level.", "The resistivity times λ is 41.7 × 10⁻¹⁶ Ω m² along b, over 100000 normal to the ab plane and over 100000 along a, with a harmonic mean of 125. A product of over 999 isn't given as a value, since it is only rough, and the k-mesh's noise can make it far too low.", "A plasma frequency under 0.2 eV may be mostly the k-mesh's noise.", "Its free electrons move almost only along one direction. Such a metal often opens a gap by a Peierls distortion, which needs a larger cell or less symmetry than the relaxation allows."]}, "run_times": {"this_property": ["r²SCAN+rVV10 single point with band energies, 5 runs (12 atoms, 144 k-points): from 38 s (bands at 182 k-points) to 85 s (bands at 466 k-points) on 16 vCPUs (Intel Xeon), summing to 5.0 min.", "BoltzTraP2, band interpolation and Boltzmann transport, 3 runs (12 atoms, 1 band): from 3 s (72 irreducible k-points) to 3 s (466 irreducible k-points) on 4 vCPUs (AMD EPYC), summing to 9 s.", "Together these used 80 vCPU-minutes."]}}